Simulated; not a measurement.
{"formula": "Au3AsS3", "space_group": "R3c", "property": "spin–orbit splittings at the band edges", "method": {"name": "r²SCAN with spin–orbit coupling", "program": "dft", "known_error": "In our tests on 11 semiconductors with no atom heavier than tellurium, r²SCAN's split-off energies were typically 5% under the measured ones (in Carrier and Wei, arXiv:cond-mat/0403409), while its gaps are usually too narrow, and its spin splittings have had only one test against measurement (Sakano et al., arXiv:1205.3005)."}, "notes": ["The bands, and so the gap, were made self-consistent with spin–orbit coupling, with no atom moved.", "Coordinates of k are in the reciprocal axes of the conventional cell.", "The remaining notes are on the crystal's structure and ground state.", "The gap in r²SCAN is typically 20 to 30% too narrow, by our tests."], "caution": "The crystal's structure or ground state is in some doubt; see the notes after the results.", "values": {"r²SCAN_gap_without_the_coupling_eV": 1.82, "r²SCAN_gap_with_the_coupling_eV": 1.75, "valence_top_at": "near k = (0.02, 0.02, 0)", "conduction_bottom_at": "near k = (0, 0, 0.5)", "valence_spin_splitting_meV": 8, "valence_spin_splitting_coefficient_α_eV_Å": 0.17, "conduction_spin_splitting_meV": 0}, "structure": {"cell": {"a": 10.879, "c": 9.099}, "sites": [["Au", "18b", 0.0421, 0.4485, 0], ["As", "6a", 0, 0, 0.1219], ["S", "18b", 0.2104, 0.0899, 0.4914]], "relaxed_in": "r²SCAN", "starting_structure": "a guess, made by putting other elements into another crystal's structure, and relaxing or resizing it with learned potentials"}, "ground_state": {"method": "r²SCAN", "program": "dft", "energy_above_hull_meV_per_atom": 25, "magnetic_order": "none"}, "notes_on_the_results": {"notes": ["Without the coupling, neither edge is a threefold level that lies clear of the other bands, so no split-off energy is given.", "Spins at the valence edge: the band's two branches lie 7.9 meV apart. The edge lies 0.024 Å⁻¹ from Γ, where time reversal makes them meet, and 2.2 meV higher than the band there. Near Γ they part by 2αk, with a linear coefficient α of 0.17 eV Å across [0 0 1] and next to nothing along it. The spins circle round the point at right angles to k, in Rashba's pattern. Their component along any one axis makes up at most 50% of their squared length, with each direction of k weighted by its splitting squared. Rashba's pattern makes up 100% of the spins' squared length, with the same weights.", "Spins at the conduction edge: the band's two branches lie within 1 meV of each other. The edge is a valley away from the k-points at which time reversal makes them meet, so it has no linear coefficient. Of such points the band comes nearest to the edge at the zone-boundary point k = (0.5, 0.5, 0), 355 meV higher, near which its branches part by 2αk, with α of 0.11 eV Å along [1 1 0], 0.06 roughly along [2 −2 3], and next to nothing at right angles to both.", "The remaining notes are on the crystal's structure and ground state.", "Learned potentials relaxed some other structures of this formula and put them higher, and DFT didn't calculate them, so one may still be lower."]}, "run_times": {"this_property": ["r²SCAN+SOC single point with band energies (14 atoms, 54 k-points, with a search for the band edges over many further k-points): 54 s on 16 vCPUs (AMD EPYC)."]}}